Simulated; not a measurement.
{"fragment": "SiCl2SiCl3", "formula": "Si2Cl5", "face": "CoSi(100)", "about": "Part of a network of reactions for the thermal atomic layer deposition of CoSi on itself. The slab was cut from the crystal at rev-vdW-DF2's lattice (a = 4.419 Å), and is 7.5 Å thick, with its lowest 50% of atoms held and Co and Si outermost. In rev-vdW-DF2 it had the lowest surface energy, by only 1 to 3%, of 29 endings of 6 low-index faces that aren't polar, each in its smallest cell, at chemical potentials midway between those of the film's equilibria with its two neighbouring solids. In rev-vdW-DF2's tests of this slab with Cl, CO and an adatom, a finer k-mesh than the energies' moved an energy of adsorption by up to 0.008 eV (0.5%), a wider cell (where the site was the same) by 0.005 eV (0.3%), and more held layers by 0.01 eV (0.7%), where the percentages are of those energies' mean size. The clean slab has no moment in rev-vdW-DF2, but r²SCAN+rVV10 has a magnetic state that is 20 meV an atom lower, which isn't used.", "method": "Plane-wave PAW DFT. rev-vdW-DF2 made the structures and vibrations, from starts that learned potentials proposed, and r²SCAN+rVV10, optB88-vdW and RPBE are single points on those structures. optB88-vdW is close kin to rev-vdW-DF2, so their agreement shows little, and RPBE has no dispersion, so it binds large fragments too weakly. A star marks what is adsorbed. Each fragment is alone in its cell on a clean face, where a film that grows is crowded and rough. Energies are electronic, with no zero-point energy unless they say so. The slab is Co48Si48, with its lowest 48 atoms held, in a cell of 1.17 nm² by 25 Å, with a dipole correction. Its k-mesh is 2×2 shifted for structures and 3×3 for energies, which are extrapolated from a Gaussian smearing of 0.2 eV. Each energy had a search for lower electronic states. rev-vdW-DF2's also tested for a magnet, and the other methods have spin only where it found one. Free molecules and solids were relaxed in rev-vdW-DF2 too, in cells and meshes of their own, and each method has one cutoff for them and the slab. Atoms count as bonded within 1.22 times the sum of their covalent radii plus 0.1 Å, and hollows of different stacking aren't told apart. Wavenumbers are with the slab held still, so by the reduced mass the stretch of a bond to one of its atoms is too low, by up to about half where that atom is much the lighter.", "search": "The learned potential PET-MAD relaxed 112 starts, which were made by docking it at random sites. It then tried 96 changes to the lowest. Another learned potential relaxed 144 more starts. DFT relaxed 5 of the proposed structures.", "known_errors": ["Against 9 binding energies of H, O and small molecules on Ru, Rh and Ir, derived from measurements, the mean absolute error was 0.33 eV (29% of the mean size) in rev-vdW-DF2, 0.49 (43%) in r²SCAN+rVV10, 0.33 (29%) in optB88-vdW and 0.29 (25%) in RPBE. In rev-vdW-DF2, all of them were too strong. RPBE's error is mostly that of NH₃ and two alkanes, which it binds too weakly or not at all. In rev-vdW-DF2, 7 differences between them of over 0.2 eV (0.61 on average) were 25% off, and 100% had the right sign. So rev-vdW-DF2 missed our pass mark (0.2 eV and 25%, with differences under 50% off and 85% right in sign). Trends between faces are barely tested. No measured case had a halogen, a precursor or a large ligand, or was on Mo or a compound.", "A random 75 early fragments were searched again, about three times as hard and from another seed. In rev-vdW-DF2 that found a state over 0.1 eV lower (3% of a mean formation energy) in 6 of them, by at most 0.8 eV. The larger ones among them had had about 50 to 65 starts on PET-MAD, where later ones have 112."], "first_starts_that_became_something_else_on_PET-MAD": {"SiCl3SiCl* + Cl*": 10, "SiCl2SiCl2* + Cl*": 4, "SiCl3* + SiCl2*": 3}, "formation_energy_eV": {"reaction": "5 HCl(g) + 2 SiH4(g) → SiCl2SiCl3* + 6.5 H2(g)", "rev-vdW-DF2": -6.21, "r²SCAN+rVV10": -6.56, "optB88-vdW": -6.19, "RPBE": -3.92, "range": "2.64 eV, 46% of their mean size (0.37 eV without RPBE)", "signs": "agree"}, "in_rev-vdW-DF2": {"bonded": "Si to 2 Co and 3 Si; Cl to 1 Co; Si to 1 Co; Cl to 1 Si", "bonds_to_the_slab_Å": {"Si2–Co(s)": [2.25, 2.25], "Si2–Si(s)": [2.77, 2.8, 2.8], "Cl3–Co(s)": [2.42], "Si4–Co(s)": [2.21], "Cl5–Si(s)": [2.51]}, "own_bonds_Å": {"Cl1–Si2": 2.09, "Si2–Cl3": 2.27, "Si2–Si4": 2.92, "Si4–Cl5": 2.22, "Si4–Cl6": 2.08, "Si4–Cl7": 2.09}, "bader_charge_e": -0.24, "bader_charges_e": {"Cl1": -0.72, "Si2": 1.32, "Cl3": -0.62, "Si4": 1.91, "Cl5": -0.68, "Cl6": -0.72, "Cl7": -0.73}, "work_function_eV": {"clean": 4.79, "with_it": 5.27}, "d_band_centre_of_the_bonded_atoms_when_clean_eV": -1.15, "largest_move_of_a_slab_atom_Å": 0.31, "wavenumbers_cm-1": "27 40 60 71 94 105 118 120 136 144 173 176 191 206 262 276 329 365 483 502 520", "poses_and_their_eV_above_it_on_the_structures_mesh": [["Si to 2 Co and 3 Si; Cl to 1 Co; Si to 1 Co; Cl to 1 Si", 0.0], ["Si to 1 Co; Cl to 1 Co", 0.24], ["Cl to 1 Co (×3); Si to 1 Co and 1 Si", 0.28], ["Cl to 1 Co (×4); Si to 1 Co and 2 Si; Si to 1 Si", 0.44], ["Cl to 1 Co (×3); Si to 2 Co and 3 Si", 0.52]], "structure_Å": "Cl1 0.00 0.00 2.90; Si2 -0.68 1.22 1.35; Cl3 0.03 3.22 2.15; Si4 -3.45 1.08 2.29; Cl5 -5.48 1.96 2.42; Cl6 -2.68 2.10 3.94; Cl7 -3.86 -0.83 3.03; Co(s) -0.15 0.68 -0.77; Si(s) -1.26 2.89 -0.79; Si(s) 1.52 2.18 -0.08; Si(s) -1.74 -0.99 -0.02; Co(s) -2.64 1.20 0.23; Co(s) 0.37 4.28 0.00; Si(s) -4.87 2.24 0.00"}, "run_times": ["a search for a fragment's poses with the learned potential PET-MAD (103 atoms): 932 s on 16 vCPUs (AMD EPYC).", "relaxations with a learned potential, and not DFT (103 atoms): 19 s on one shared H100.", "rev-vdW-DF2 relaxation of a slab, 6 runs (96 to 103 atoms): 26 to 165 s each on 16 vCPUs (AMD EPYC, Intel Xeon).", "rev-vdW-DF2 single point on a slab, with a search for lower electronic states, 3 runs (96 to 103 atoms): 18 to 803 s each on 16 vCPUs (AMD EPYC).", "r²SCAN+rVV10 single point on a slab, with a search for lower electronic states, 2 runs (96 to 103 atoms): 173 to 188 s each on 16 vCPUs (AMD EPYC).", "optB88-vdW single point on a slab, with a search for lower electronic states, 2 runs (96 to 103 atoms): 42 to 61 s each on 16 vCPUs (AMD EPYC).", "RPBE single point on a slab, with a search for lower electronic states, 2 runs (96 to 103 atoms): 36 to 61 s each on 16 vCPUs (AMD EPYC).", "rev-vdW-DF2 force constants of an adsorbate by finite differences in the DFT code, 2 runs (103 atoms): 367 to 505 s each on 16 vCPUs (AMD EPYC)."]}